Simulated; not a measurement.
{"film": "amorphous InGaZnO₄ of low density (4.75 g/cm³)", "defect": "one H in an oxygen vacancy", "method": "Plane-wave PAW DFT in VASP 6.6.1, with the potentials In_d, Ga_d_GW, Zn, O and H, at 450 eV, in a periodic amorphous cell of about 72 metal atoms, made self-consistent at the one k-point (¼, ¼, ¼). Each run begins with a rough one in PBEsol, which in a charged cell gives a BRMIX warning, as it starts from neutral atoms. Every run is a single point at a structure that r²SCAN relaxed in our DFT code, in a cell that a learned potential had quenched. A defect's structure is a minimum from a search about one site. It needn't be the lowest there, nor its charge the stable one. The cell has one defect for about 100 O, and a uniform background cancels any charge. Its O are matched to the perfect film's by the least movement, which also names any vacant site, and a distance from the defect is from the nearest of that site and its H. r²SCAN and LAK are meta-GGAs, and HSE06 is a screened hybrid. A hyperfine coupling, as ESR or ENDOR sees it, is between the cell's one unpaired electron and a nucleus, with the atoms at rest, scalar relativity and no spin–orbit coupling. It has an isotropic (Fermi contact) part and a dipolar one, and its principal values include both. The core's polarisation is included for O, and left out for the metals. The nuclear g-factors are 5.586 for ¹H, −0.758 for ¹⁷O, 1.231 for ¹¹⁵In, 1.344 for ⁶⁹Ga and 0.350 for ⁶⁷Zn, from PySCF's table. An atom's spin is that within its own sphere, so the atoms' spins add up to less than one, and H's small sphere holds only about 37% of a neutral H atom's. The spread is the share of the atoms over which the spin lies, by the participation ratio of their spins' sizes. The pattern's standard deviation is that in field of all the ESR lines together, resolved splittings included, from the couplings of all the cell's In, Ga and H, taken as those isotopes, over all directions, at a g of 2 and in a much greater field. It isn't one line's width, and where one nucleus gives most of it, ESR may see separate lines. In, Ga and Zn count as bonded to O within 2.65, 2.35 and 2.5 Å, and to H within 2.45, 2.2 and 2.25, and H to O within 1.3.", "film's_making": "The film is modelled by 8 cubic, periodic and stoichiometric cells of 168 atoms, with no surface and no hydrogen of their own. A learned potential cooled each from a melt, at 10 K/ps from 1,900 to 700 K, in a swollen box that it then released, which left it less dense, with wider voids. r²SCAN relaxed the cells to zero pressure, though a cube keeps a shear stress of about 1 GPa, and aged them: it put a vacancy (neutral, and +2) or a proton at each O, or a hydride beside each metal atom, relaxed, undid that and relaxed again, and kept any form that was over 0.04 eV lower with no O–O or metal–metal bond. A wider search can still find lower ones. A sputtered or ALD film isn't made so, and its structure may differ.", "known_errors": "Such a form is almost never the stable one, and many sites have none. Of about 2,100, 99% lay over the mean of the two neighbouring charges in HSE06, and a neutral H atom by 1.7 to 3.2 eV. In eight small radicals in r²SCAN, each element's largest principal values were on average within 3% of those of PySCF with all electrons. In another, whose spin lies in a p orbital of O, r²SCAN's isotropic part there was 50% too large, and HSE06's 4%. At a Zn with spin in its d shell, the core's term that is left out can exceed the isotropic coupling. In six defects' cells in r²SCAN, four k-points moved the largest isotropic coupling by at most 3%, though in three the gap closed, so a larger cell, which wasn't tried, might not hold the electron so. LAK's and HSE06's values are at r²SCAN's structure, and would differ at their own. No second code has repeated a film.", "lab_check": "Against the largest principal values at ten nuclei, of interstitial Zn in ZnSe, H in CaF₂, muonium in MgO and the radicals ZnH, GaO and InO, HSE06's median miss was 5%, with eight within 30%, which passes our bars of 15% and three quarters. r²SCAN's was 5%, and LAK's 6%. But the only Ga and In among them, in GaO and InO, were 46 and 68% too small in HSE06, 30 and 44% in r²SCAN, and 10 and 12% in LAK. We found no measured coupling of a vacancy, or in a film.", "series": "Hyperfine couplings: single H atoms in oxygen vacancies in amorphous InGaZnO₄ of low density (4.75 g/cm³)", "cell": {"name": "cell 5, site 150", "atoms_with_no_defect": "In24 Ga24 Zn24 O96", "side_Å": 13.77, "film's_density_g/cm³": 4.75}, "charge": "0", "hydrogen_is": "H on metal", "metals_about_the_vacant_site_in_the_perfect_film": "In2Ga", "atoms_within_4_Å_of_the_defect_or_described_below,_by_their_numbers_in_this_cell,_xyz_in_Å": "the vacant site: 0.28 0.08 0.10; H 167: 0.00 0.00 0.00; Ga 28: -0.17 0.88 -1.36; In 23: -0.01 -1.61 1.00; O 133: 0.79 -0.04 -2.60; O 86: -0.79 -0.48 2.60; O 146: 2.09 -1.70 1.24; O 78: -1.97 0.98 -1.70; O 157: 2.85 1.29 0.06; O 135: 0.55 2.57 -1.34; O 164: -0.85 2.46 1.34; O 132: -1.26 -2.71 -0.31; Ga 34: -1.24 1.28 2.75; In 17: 3.62 -0.60 0.15; Zn 62: 2.41 2.82 -1.15; O 95: 3.13 -1.86 -1.45; Ga 27: 2.98 2.35 1.52; O 80: 0.08 -3.07 2.55; In 6: 1.97 -1.68 -3.17; Zn 51: 2.80 -3.23 -0.10", "electrons": "one more than O²⁻, OH⁻, H⁻ and H₂ need", "energy_over_the_mean_of_the_two_neighbouring_charges'_forms_in_HSE06_in_dft,_which_is_positive_if_this_form_is_never_the_stable_one_eV": 0.09, "spin's_spread": {"r²SCAN": 0.02, "LAK": 0.022, "HSE06": 0.018}, "atom_with_the_most_spin_in_its_sphere": {"r²SCAN": "In 17", "LAK": "In 17", "HSE06": "In 17"}, "nuclei,_which_are_any_H_and_the_atoms_with_the_most_spin_or_contact_density": [{"nucleus": "¹H of atom 167", "neighbours_(and_how_many_O_each_metal_has)": "Ga at 1.63 Å (3 O), In at 1.89 Å (4 O); nearest O at 2.72 and 2.76 Å", "spin_in_s,_p_and_d": {"r²SCAN": "0.002 0.000 0.000", "LAK": "0.002 0.000 0.000", "HSE06": "0.002 0.000 0.000"}, "isotropic_coupling_MHz": {"r²SCAN": 8.5, "LAK": 8.0, "HSE06": 6.8}, "principal_values_MHz": {"r²SCAN": [7.5, 8.0, 9.9], "LAK": [7.0, 7.6, 9.4], "HSE06": [5.8, 6.3, 8.2]}}, {"nucleus": "¹¹⁵In of atom 17", "neighbours": "O at 2.04, 2.09 and 2.18 Å; nearest metal Zn at 2.77 Å", "from_the_defect_Å": 3.41, "in_the_perfect_film": "O at 2.01, 2.05, 2.11, 2.14 and 2.42 Å; nearest metal Zn at 2.92 Å", "moved_from_there_Å": 1.43, "spin_in_s,_p_and_d": {"r²SCAN": "0.205 0.107 -0.006", "LAK": "0.208 0.101 -0.010", "HSE06": "0.235 0.102 0.000"}, "isotropic_coupling_MHz": {"r²SCAN": 6511, "LAK": 6582, "HSE06": 6715}, "principal_values_MHz": {"r²SCAN": [6406, 6407, 6719], "LAK": [6476, 6478, 6791], "HSE06": [6606, 6609, 6931]}}, {"nucleus": "¹⁷O of atom 157", "neighbours_(and_how_many_O_each_metal_has)": "Ga at 1.81 Å (4 O), Zn at 1.99 Å (4 O), In at 2.04 Å (3 O)", "from_the_defect_Å": 2.85, "in_the_perfect_film": "Ga at 1.80 Å (4 O), In at 2.01 Å (5 O), Zn at 2.02 Å (4 O)", "moved_from_there_Å": 0.41, "spin_in_s,_p_and_d": {"r²SCAN": "0.007 0.074 0.000", "LAK": "0.007 0.079 0.000", "HSE06": "0.008 0.072 0.000"}, "isotropic_coupling_MHz": {"r²SCAN": -63.3, "LAK": -66.8, "HSE06": -65.8}, "principal_values_MHz": {"r²SCAN": [-48.0, -48.6, -93.2], "LAK": [-52.2, -52.7, -95.6], "HSE06": [-50.7, -51.4, -95.2]}}, {"nucleus": "¹⁷O of atom 95", "neighbours_(and_how_many_O_each_metal_has)": "Zn at 1.95 Å (4 O), In at 2.09 Å (5 O), In at 2.09 Å (3 O)", "from_the_defect_Å": 3.78, "in_the_perfect_film": "Zn at 1.96 Å (4 O), In at 2.05 Å (5 O), In at 2.08 Å (5 O)", "moved_from_there_Å": 0.06, "spin_in_s,_p_and_d": {"r²SCAN": "0.009 0.053 0.000", "LAK": "0.009 0.058 0.000", "HSE06": "0.010 0.053 0.000"}, "isotropic_coupling_MHz": {"r²SCAN": -83, "LAK": -84, "HSE06": -85}, "principal_values_MHz": {"r²SCAN": [-71, -72, -105], "LAK": [-73, -74, -105], "HSE06": [-73, -74, -108]}}, {"nucleus": "¹¹⁵In of atom 6", "neighbours": "O at 2.09, 2.09, 2.14, 2.19 and 2.27 Å; nearest metal Zn at 2.90 Å", "from_the_defect_Å": 4.08, "in_the_perfect_film": "O at 2.08, 2.12, 2.14, 2.16 and 2.23 Å; nearest metal Zn at 2.92 Å", "moved_from_there_Å": 0.09, "spin_in_s,_p_and_d": {"r²SCAN": "0.008 0.006 0.002", "LAK": "0.008 0.006 0.002", "HSE06": "0.008 0.006 0.002"}, "isotropic_coupling_MHz": {"r²SCAN": 246, "LAK": 216, "HSE06": 228}, "principal_values_MHz": {"r²SCAN": [239, 240, 259], "LAK": [209, 210, 229], "HSE06": [221, 222, 241]}}, {"nucleus": "¹¹⁵In of atom 23", "neighbours": "O at 2.11, 2.11, 2.12 and 2.13 Å; H at 1.89 Å; nearest metal Zn at 3.09 Å", "from_the_defect_Å": 1.89, "in_the_perfect_film": "O at 2.06, 2.11, 2.11, 2.11 and 2.20 Å; nearest metal Zn at 3.11 Å", "moved_from_there_Å": 0.19, "spin_in_s,_p_and_d": {"r²SCAN": "0.004 0.003 0.001", "LAK": "0.003 0.004 0.001", "HSE06": "0.004 0.003 0.001"}, "isotropic_coupling_MHz": {"r²SCAN": 112, "LAK": 96, "HSE06": 100}, "principal_values_MHz": {"r²SCAN": [108, 108, 121], "LAK": [92, 92, 105], "HSE06": [96, 96, 109]}}, {"nucleus": "⁶⁷Zn of atom 51", "neighbours": "O at 1.86, 1.95, 1.99 and 2.15 Å; nearest metal In at 2.77 Å", "from_the_defect_Å": 4.16, "in_the_perfect_film": "O at 1.89, 1.96, 1.99 and 2.06 Å; nearest metal Zn at 2.91 Å", "moved_from_there_Å": 0.08, "spin_in_s,_p_and_d": {"r²SCAN": "0.001 0.000 0.000", "LAK": "0.001 -0.001 0.001", "HSE06": "0.001 0.000 0.000"}, "isotropic_coupling_MHz": {"r²SCAN": 5.4, "LAK": 3.2, "HSE06": 6.0}, "principal_values_MHz": {"r²SCAN": [4.9, 5.4, 5.9], "LAK": [2.7, 3.2, 3.6], "HSE06": [5.6, 6.0, 6.5]}}], "ESR_pattern's_standard_deviation_mT": {"whole": {"r²SCAN": 668.8, "LAK": 676.0, "HSE06": 689.7}, "without_the_nucleus_that_adds_most": {"r²SCAN": 27.9, "LAK": 24.3, "HSE06": 25.6}}, "run_times": ["r²SCAN single point with spin, and hyperfine couplings, in VASP (168 atoms): 1,890 s on 16 vCPUs (AMD EPYC).", "LAK single point with spin, and hyperfine couplings, in VASP (168 atoms): 2,340 s on 16 vCPUs (AMD EPYC).", "HSE06 single point with spin, and hyperfine couplings, in VASP (168 atoms): 2,936 s on 32 vCPUs (Intel Xeon)."]}